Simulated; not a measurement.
{"formula": "NH6AsO4", "space_group": "I-42d", "property": "lattice thermal conductivity", "of": {"temperature_K": 300}, "method": {"name": "harmonic phonons by finite displacements in r²SCAN", "program": "Our DFT code for the forces and phonopy 4.13 for the interpolation, with our own scripts for the force constants and sums", "known_error": "In our tests of r²SCAN, 11 of 136 crystals with a measured structure had an imaginary mode, and in 7 crystals whose lowest mode was at 20i to 73i cm⁻¹, VASP's lay within 9 cm⁻¹ of it."}, "notes": ["Wavevectors q are in the reciprocal axes of the conventional cell.", "The remaining notes are on the crystal's structure and ground state.", "The gap in r²SCAN is typically 20 to 30% too narrow, by our tests."], "caution": "Some of these results are doubtful; see the notes after them.", "structure": {"cell": {"a": 7.913, "c": 7.03}, "sites": [["N", "4a", 0, 0, 0], ["H", "8d", 0.3586, 0.25, 0.125], ["H", "16e", 0.061, 0.5835, 0.1626], ["As", "4b", 0, 0, 0.5], ["O", "16e", 0.0983, 0.6457, 0.888]], "relaxed_in": "r²SCAN", "starting_structure": "a calculated one from the Materials Project"}, "values": {"conductivity_W_per_m_K": null}, "ground_state": {"method": "r²SCAN", "program": "our DFT code", "energy_above_hull_meV_per_atom": 52, "magnetic_order": "none"}, "notes_on_the_results": {"notes": ["No conductivity was calculated, since the Boltzmann equation needs every phonon to be real.", "There are imaginary modes at 4 of the 4 wavevectors that were calculated. The lowest calculated mode is 789i cm⁻¹ at the zone-boundary point q = (0, 0, 1). It has 79% of its kinetic energy on H and 14% on O, and moves the atoms mostly perpendicular to c. H moves furthest. So the crystal would distort at 0 K, unless zero-point motion prevents it. Heat can make such a structure stable, which harmonic phonons can't show.", "The remaining notes are on the crystal's structure and ground state.", "Another structure of this formula, one from the Materials Project in space group I-42d too but with its atoms arranged differently, lies 18 meV per atom below the crystal."]}, "run_times": {"this_property": ["Our DFT code, r²SCAN single point (24 atoms, 4×4×4 k-mesh): 18 s on 4 vCPUs (Intel Xeon).", "Our DFT code, r²SCAN single point, 85 runs: from 4 s (24 atoms, 4×4×4 k-mesh) to 19 s (48 atoms, 32 k-points) on 16 vCPUs, summing to 16 min.", "Our DFT code, r²SCAN DFPT permittivity and Born charges with their ground state (24 atoms, 45 k-points, further k-points of its own for the field's response): 15 s on 16 vCPUs (Intel Xeon).", "phonopy, phonon spectrum and thermal properties from given force constants (24 atoms): 5 s on 4 vCPUs (AMD EPYC).", "phonopy, phonon density of states from given force constants (24 atoms): 2 s on 4 vCPUs (AMD EPYC).", "Together these used 4.2 vCPU-hours."]}}